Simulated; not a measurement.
{"formula": "Na2TeO3", "space_group": "P2_1/c", "property": "elastic stiffness", "method": {"name": "r²SCAN, from the stresses under strains of about 1% with the atoms relaxed, at 0 K", "program": "dft", "known_error": "In our tests of r²SCAN on semiconductors and insulators without moments, the bulk modulus was typically 6% from the measured one (167 crystals), and the shear modulus 4%, mostly too high (57)."}, "notes": ["The constants are the independent ones, in Voigt's notation, with x along a and y in the plane of a and b.", "The first three moduli are a polycrystal's, as Hill's means of Reuss's and Voigt's bounds, and they give the sound speeds and the Debye temperature. The hydrostatic bulk modulus is a single crystal's, in the limit of zero pressure. The minimum conductivity is Cahill's estimate of what vibrations alone would carry in the same solid fully disordered, at high temperature, and isn't the crystal's.", "An elastically stable crystal can still have unstable vibrations.", "The values leave out spin–orbit coupling.", "The remaining notes are on the crystal's structure and ground state.", "The gap in r²SCAN is typically 20 to 30% too narrow, by our tests."], "caution": "The crystal's structure or ground state is in some doubt; see the notes after the results.", "structure": {"cell": {"a": 4.937, "b": 10.231, "c": 6.84, "beta": 91.95}, "sites": [["Na", "4e", 0.2435, 0.2468, 0.4051], ["Na", "4e", 0.2549, 0.5866, 0.8589], ["Te", "4e", 0.2387, 0.5825, 0.3327], ["O", "4e", 0.14, 0.0954, 0.1501], ["O", "4e", 0.2511, 0.0631, 0.6645], ["O", "4e", 0.2719, 0.7164, 0.145]], "relaxed_in": "r²SCAN", "starting_structure": "a measured one from the Crystallography Open Database"}, "values": {"bulk_modulus_GPa": 40.2, "shear_modulus_GPa": 26.0, "young_modulus_GPa": 64.1, "poisson_ratio": 0.23, "elastically_stable": true, "elastic_constants_GPa": {"C11": 71.2, "C12": 28.2, "C13": 27.0, "C22": 83.3, "C23": 17.0, "C33": 67.4, "C44": 23.0, "C55": 29.7, "C66": 30.4, "C15": -8.5, "C25": 2.2, "C35": -5.7, "C46": 0.5}, "density_g_per_cm3": 4.26, "hydrostatic_bulk_modulus_GPa": 39.7, "bulk_modulus_bounds_GPa": [39.7, 40.7], "shear_modulus_bounds_GPa": [25.4, 26.6], "universal_anisotropy_index": 0.27, "bulk_over_shear_modulus": 1.55, "young_moduli_along_x_y_z_GPa": [52.8, 70.2, 56.3], "linear_compressibilities_along_x_y_z_per_TPa": [7.75, 7.2, 10.2], "longitudinal_sound_speed_km_per_s": 4.19, "transverse_sound_speed_km_per_s": 2.47, "mean_sound_speed_km_per_s": 2.74, "debye_temperature_K": 335, "minimum_lattice_thermal_conductivity_W_per_m_K": 0.86}, "ground_state": {"method": "r²SCAN", "program": "dft", "energy_above_hull_meV_per_atom": 0, "magnetic_order": "none"}, "notes_on_the_results": {"notes": ["The remaining notes are on the crystal's structure and ground state.", "Learned potentials relaxed some other structures of this formula and put them higher, and DFT didn't calculate them, so one may still be lower."]}, "run_times": {"this_property": ["r²SCAN relaxation in a fixed cell for the elastic constants, 6 runs (24 atoms, 60 k-points): from 15 s to 37 s (both of those: 5 steps) on 16 vCPUs, summing to 2.2 min.", "r²SCAN relaxation in a fixed cell for the elastic constants, 3 runs (24 atoms, 60 k-points): from 4 s (5 steps) to 4 s (6 steps) on one H100 GPU, summing to 11 s.", "Together these used 35 vCPU-minutes and 11 s of an H100."]}}